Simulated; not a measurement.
{"formula": "Ti3Rh2Cu", "space_group": "P4/mmm", "property": "magnetic ground state among collinear orders", "method": {"name": "r²SCAN", "program": "dft", "known_error": "On metals with no moment on V to Ni or in an f shell in our tests, it told rightly whether a magnet has a net moment or is an antiferromagnet in 4 of 7, gave moments to 7 of 18 that have no magnetic order, and made weak magnets' moments several times too large. Its competing phases and elements may have used any of our builds. Put on one zero, their energies agreed within 0.13 meV per atom in nine of ten, but about one magnetic run in fifty ended in another state."}, "notes": ["The moments are spins alone, and a site's is that within a sphere whose radius is about 0.4 of its atom's shortest bond.", "A label such as Ti1 counts that element's sites, in the structure's order."], "caution": "Some of these results are doubtful; see the notes after them.", "structure": {"cell": {"a": 3.02, "c": 9.6}, "sites": [["Ti", "1a", 0, 0, 0], ["Ti", "2g", 0, 0, 0.3366], ["Rh", "2h", 0.5, 0.5, 0.1641], ["Cu", "1d", 0.5, 0.5, 0.5]], "relaxed_in": "r²SCAN", "starting_structure": "a calculated one from the Alexandria database"}, "values": {"magnetic_order": "antiferromagnetic", "kind_of_order_is_decided_in_this_method": true, "net_moment_μB_per_formula_unit": 0.0, "site_moments_μB": {"Ti1": [0.12, -0.12], "Ti2": [0.45, -0.45]}, "list_of_orders": [{"order": "the ground state's order (spins opposed in none of the Ti2–Ti2 pairs at 3.02 Å, all at 3.14 Å and none at 6.46 Å)", "energy_meV_per_magnetic_atom": -13.5}, {"order": "spins opposed in none of the Ti2–Ti2 pairs at 3.02 Å, all at 3.14 Å and all at 6.46 Å", "energy_meV_per_magnetic_atom": -12.0}, {"order": "parallel spins", "energy_meV_per_magnetic_atom": 0}]}, "ground_state": {"method": "r²SCAN", "program": "dft", "energy_above_hull_meV_per_atom": 51}, "notes_on_the_results": {"notes": ["By their coarse meshes of k-points, the list's energies can be several meV off.", "Spins are parallel out to 3.02 Å, and opposed in all of the Ti2–Ti2 pairs at 3.14 Å and in none at 4.27 Å. The spins form (001) layers 3.1 to 6.5 Å apart, two up and two down. DFT often gives a metal weak moments that the real one lacks, so this one's may not be real.", "This is the lowest state found from 14 collinear starts. The list's distances and energies, per magnetic atom, are from rougher runs with fewer k-points, on the structure relaxed from parallel spins. With the full k-points, and relaxed only where that promised a gain, this state lies 12.9 meV per magnetic atom below parallel spins. Relaxing this order promised next to no gain, so its structure is the one to which the parallel start relaxed. The list leaves out further states, from +6.7 up. The atoms that count as magnetic here are 2/3 of the Ti."]}}